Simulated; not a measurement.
{"formula": "SrIrSn3", "space_group": "I4mm", "property": "Bader charges", "method": {"name": "r²SCAN, with Bader's analysis of the density", "program": "our DFT code", "known_error": "In our tests on over 100 crystals, our DFT code's and VASP's mean charges of an element differed by 0.01 e in the median, and by about 0.3 e at most, in perchlorates, where our DFT code's match a calculation with all the electrons."}, "notes": ["Sites are numbered by element in the order of the structure's list, and are given only where an element's atoms differ by 0.05 e or more.", "A Bader charge is not an oxidation state: in a salt it's usually smaller, and in an alloy it also counts how the atoms share the space.", "Our own script averages the atoms' charges, and gives any maximum of the density on a bond between two like atoms of a non-metal or metalloid to those atoms.", "Electrons between the atoms, as in an electride, count as an atom's unless the density has a maximum there.", "The values leave out spin–orbit coupling."], "structure": {"cell": {"a": 4.827, "c": 11.069}, "sites": [["Sr", "2a", 0, 0, 0], ["Ir", "2a", 0, 0, 0.3461], ["Sn", "2a", 0, 0, 0.5761], ["Sn", "4b", 0, 0.5, 0.2499]], "relaxed_in": "r²SCAN", "starting_structure": "a calculated one from the Open Quantum Materials Database"}, "values": {"mean_charges_e": {"Sr": 1.41, "Ir": -1.42, "Sn": 0.0}, "charges_of_unlike_sites_e": {"Sn1": -0.24, "Sn2": 0.12}, "mean_basin_volumes_Å3": {"Sr": 20.4, "Ir": 28.3, "Sn": 26.8}}, "ground_state": {"method": "r²SCAN", "program": "our DFT code", "energy_above_hull_meV_per_atom": 8, "magnetic_order": "none"}, "run_times": {"this_property": ["Our DFT code, r²SCAN single point with Bader charges (5 atoms, 800 k-points): 23 s on 4 vCPUs (AMD EPYC)."]}}